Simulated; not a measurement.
{"formula": "Sb4Se3S3", "space_group": "Pmc2_1", "property": "point defect", "of": {"defect": "Ni on Sb's site", "site": ["Sb", "2b", 0.5, 0.4212, 0.9395]}, "method": {"name": "HSE06 supercell at one k-point, with the atoms held where r²SCAN+rVV10 left them after a search in PBEsol, and corrected for its size", "program": "VASP 6.6.1, with our DFT code for the band gap and the permittivities, and pydefect 0.10.1 for the correction", "known_error": "Twelve levels of V to Ni in five semiconductors, none an oxide or halide, lay 0.2 eV too near the valence band on average and up to 0.75."}, "notes": ["Charges from +3 to −3 were calculated, in a supercell of 60 atoms whose images lie 11.4 Å apart. There, at one mean-value k-point, away from Γ, VASP relaxed 36 defect structures with PBEsol, and then, with r²SCAN+rVV10, the best at each charge that the defect held. A relaxation stops, often at its first step in the second functional, once it is predicted to gain under 4 meV more in the first or 8 meV in the second, and that gain is counted. One that runs out of steps may have up to 50 meV left. The size correction (after Kumagai and Oba) uses a static permittivity of 12 to 130 by axis. Of three sites it is on the one that is lowest at a charge of −1, by 0.63 and 0.65 eV in PBEsol. Its other charges were started only there, and on another site its levels may differ. Of the four sites that Sb has, only three were calculated.", "Only the nearest neighbours are listed, so longer bonds may be left out.", "The remaining notes are on the crystal's structure and ground state.", "Without spin–orbit coupling, a narrow gap in r²SCAN+rVV10 of a compound of Sb, Te, Hg or Tl can be too wide as well as too narrow."], "caution": "Some of these results are doubtful; see the notes after them.", "values": {"host_band_gap_eV": 1.49, "stable_charges": [1, -1, -2], "transition_levels": [{"charges": "+1/-1", "above_valence_band_eV": 0.61, "below_conduction_band_eV": 0.89}, {"charges": "-1/-2", "above_valence_band_eV": 0.8, "below_conduction_band_eV": 0.69}]}, "structure": {"cell": {"a": 3.913, "b": 11.407, "c": 11.611}, "sites": [["Sb", "2a", 0, 0.0885, 0], ["Sb", "2a", 0, 0.2937, 0.3222], ["Sb", "2b", 0.5, 0.2098, 0.6225], ["Sb", "2b", 0.5, 0.4212, 0.9395], ["Se", "2a", 0, 0.049, 0.6869], ["Se", "2a", 0, 0.3815, 0.5285], ["Se", "2b", 0.5, 0.1233, 0.4152], ["S", "2a", 0, 0.3099, 0.8472], ["S", "2b", 0.5, 0.1968, 0.0932], ["S", "2b", 0.5, 0.4454, 0.2651]], "relaxed_in": "r²SCAN+rVV10", "starting_structure": "a calculated one from the Materials Project"}, "ground_state": {"method": "r²SCAN+rVV10", "program": "our DFT code", "energy_above_hull_meV_per_atom": 7, "magnetic_order": "none"}, "notes_on_the_results": {"notes": ["VASP then ran HSE06 on six of the defect's structures and on the perfect cell, with the atoms held. Those are the states that were stable in r²SCAN or might become so, with any other spin that lay lowest in PBEsol but that neither of the two could hold, and the hybrid hasn't tested any other charge. The valence-band top is the perfect cell's highest level, moved by r²SCAN's step from its k-point to the true top, and the gap of 1.5 eV is HSE06's by our DFT code. These values leave out spin–orbit coupling, which narrows the ground state's gap by 0.05 eV.", "As the Fermi level rises through the gap, the defect's charge goes from +1 to −1, then −2. (+1/−1) lies 0.61 eV above the valence-band top and 0.89 eV below the conduction-band bottom. It takes more than one electron at once (negative U), and there the charge 0 lies 0.58 eV higher. (−1/−2) lies 0.80 eV above the valence-band top and 0.69 eV below the conduction-band bottom.", "Counting from the valence-band top, the study from r²SCAN+rVV10's energies, in the same gap, has (+1/−1) at 0.46 eV; (−1/−2) at 0.94 eV; (−2/−3) at 1.25 eV.", "At a charge of −1, it has 4 S at 2.21 to 2.27 Å, where Sb had 4 S at 2.53 to 3.12 Å and 2 Se at 3.16 Å (of which 2 Se are now 3.95 Å away), and lies 1.0 Å off the site, and one S atom has moved 0.7 Å towards the defect's site. At a charge of −2, with one unpaired electron and 89% of the atoms' spin on one Ni, it has 4 S at 2.28 to 2.35 Å, where Sb had 4 S at 2.53 to 3.12 Å and 2 Se at 3.16 Å (of which 2 Se are now 4.05 Å away), and lies 1.1 Å off the site, and one S atom has moved 0.7 Å towards the defect's site. At a charge of +1, it has 4 S at 2.16 to 2.18 Å, where Sb had 4 S at 2.53 to 3.12 Å and 2 Se at 3.16 Å (of which 2 Se are now 4.07 Å away), and lies 1.1 Å off the site, and one S atom has moved 1.3 Å off its site, and two S have formed a bond of 2.04 Å.", "At a charge of +3 at least one starting structure didn't settle, or rearranged the whole cell, and is left out. Where Ni has a partly filled d or f shell, its levels are less sure, since its structures and spins come from semilocal functionals, and a hybrid too can misplace such a shell."]}, "run_times": {"this_property": ["Our DFT code, r²SCAN single point, 2 runs (20 atoms): 11 s (20 k-points) and 1.7 min (90 k-points) on 4 vCPUs.", "Our DFT code, r²SCAN single point with band energies, 3 runs (20 atoms): from 8 s (48 k-points, bands at 4 k-points) to 37 s (20 k-points, bands at 60 k-points) on 16 vCPUs, summing to 73 s.", "Our DFT code, r²SCAN single point with band energies (20 atoms, 20 k-points, bands at 13 k-points): 23 s on 4 vCPUs (AMD EPYC 9R45).", "Our DFT code, HSE06 single point with band energies (20 atoms, 32 k-points, bands at 2 k-points): 2.9 min on 32 vCPUs (AMD EPYC).", "Our DFT code, r²SCAN DFPT Γ-point phonons, permittivity and Born charges with their ground state (20 atoms, 40 k-points, 160-point k-mesh for the density and further k-points of its own for the field's response): 13 s on one H100 GPU.", "Our DFT code, r²SCAN DFPT Γ-point phonons with their ground state (20 atoms, 162 k-points): 4.8 min on 16 vCPUs (AMD EPYC).", "pydefect, finite-size charge corrections, 50 runs: 2 to 9 s each on 4 vCPUs, summing to 2.6 min.", "Its runs, timed or not, include those on the perfect crystal, and the semilocal search for the defect's structures."]}}